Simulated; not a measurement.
{"formula": "LaBN2", "space_group": "P-1", "property": "elastic stiffness", "method": {"name": "r²SCAN, from the stresses under strains of about 1% with the atoms relaxed, at 0 K", "program": "dft", "known_error": "In our tests of r²SCAN on semiconductors and insulators without moments, the bulk modulus was typically 6% from the measured one (167 crystals), and the shear modulus 4%, mostly too high (57)."}, "notes": ["The constants are the independent ones, in Voigt's notation, with x along a and y in the plane of a and b.", "The first three moduli are a polycrystal's, as Hill's means of Reuss's and Voigt's bounds, and they give the sound speeds and the Debye temperature. The hydrostatic bulk modulus is a single crystal's, in the limit of zero pressure. The minimum conductivity is Cahill's estimate of what vibrations alone would carry in the same solid fully disordered, at high temperature, and isn't the crystal's.", "An elastically stable crystal can still have unstable vibrations.", "The remaining notes are on the crystal's structure and ground state.", "The gap in r²SCAN is typically 20 to 30% too narrow, by our tests."], "values": {"bulk_modulus_GPa": 128, "shear_modulus_GPa": 60.3, "young_modulus_GPa": 156, "poisson_ratio": 0.3, "elastically_stable": true, "elastic_constants_GPa": {"C11": 187, "C12": 105, "C13": 108, "C22": 188, "C23": 74.4, "C33": 277, "C44": 73.5, "C55": 68.8, "C66": 58.4, "C14": 5.1, "C15": 16.5, "C16": 27.2, "C24": -2.9, "C25": -3.0, "C26": 30.4, "C34": -16.5, "C35": 16.1, "C36": 22.5, "C45": 16.4, "C46": -1.5, "C56": -0.5}, "density_g_per_cm3": 5.78, "hydrostatic_bulk_modulus_GPa": 119, "bulk_modulus_bounds_GPa": [119, 136], "shear_modulus_bounds_GPa": [56.1, 64.5], "universal_anisotropy_index": 0.89, "bulk_over_shear_modulus": 2.12, "young_moduli_along_x_y_z_GPa": [106, 122, 206], "linear_compressibilities_along_x_y_z_per_TPa": [2.87, 3.58, 1.94], "longitudinal_sound_speed_km_per_s": 6.0, "transverse_sound_speed_km_per_s": 3.23, "mean_sound_speed_km_per_s": 3.61, "debye_temperature_K": 459, "minimum_lattice_thermal_conductivity_W_per_m_K": 1.3}, "structure": {"cell": {"a": 6.613, "b": 6.929, "c": 7.817, "alpha": 105.95, "beta": 90.6, "gamma": 115.89}, "sites": [["La", "2i", 0.0332, 0.2826, 0.0782], ["La", "2i", 0.0394, 0.2852, 0.5627], ["La", "2i", 0.4436, 0.1629, 0.7979], ["B", "2i", 0.2342, 0.0809, 0.2744], ["B", "2i", 0.3984, 0.7095, 0.8269], ["B", "2i", 0.3987, 0.7215, 0.5143], ["N", "2i", 0.0125, 0.0169, 0.7516], ["N", "2i", 0.2625, 0.5909, 0.3402], ["N", "2i", 0.2665, 0.5548, 0.9212], ["N", "2i", 0.2723, 0.7149, 0.6709], ["N", "2i", 0.3535, 0.1401, 0.4559], ["N", "2i", 0.356, 0.1314, 0.1218]], "relaxed_in": "r²SCAN", "starting_structure": "a measured one from the Crystallography Open Database"}, "ground_state": {"method": "r²SCAN", "program": "dft", "energy_above_hull_meV_per_atom": 0, "magnetic_order": "none"}, "notes_on_the_results": {"notes": ["The remaining notes are on the crystal's structure and ground state.", "An estimate puts this formula's other structure higher. It rests on a stored DFT result in the DFT code's r²SCAN+rVV10, shifted by a fit to the scale of the DFT code's r²SCAN. Only the shift depends on a structure that a learned potential relaxed."]}, "run_times": {"this_property": ["r²SCAN relaxation in a fixed cell for the elastic constants, 13 runs (24 atoms, 72 k-points): from 11 s (3 steps) to 33 s (6 steps) on 16 vCPUs (AMD EPYC), summing to 5.3 min."]}}